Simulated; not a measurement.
{"formula": "Rb2NpI2Br4", "space_group": "C2/m", "property": "relaxed structure and formation energy", "method": {"name": "r²SCAN+rVV10", "program": "dft", "known_error": "On compounds of Pa to Cm in our tests, with or without rVV10, it missed over 50 measured formation enthalpies by 0.07 to 0.08 eV per atom and 147 volumes by 2.2% on average."}, "notes": ["A learned potential took the relaxation's first steps, and DFT finished it. No distortion of lower symmetry was looked for, except any that an order of spins or orbitals brings, so the crystal may be unstable against one.", "The values with spin–orbit coupling rest on a further run, with no atom moved and the spins started along c. All the others leave it out. With Pa to Cm we haven't tested the coupling's effect on the formation energy against measurement, and it can differ much between functionals and between programs.", "The hull is built from a list of measured and predicted phases of these elements, in the same method. Most of those were relaxed by a learned potential and then loosely by DFT, which in a few left the potential's cell as it was.", "In our tests the cohesive energies of Th to Cm missed by up to 1 eV per atom.", "Our list of phases has no other structure of this formula, so none was compared.", "A partly filled 5f shell has several states in r²SCAN, and a calculation can end in one that is up to 0.1 eV per atom above the lowest, with another gap and another ranking of the magnetic orders. An order of the 5f electrons can distort a crystal far more here than it really does: in our tests it strained a cubic one by 3.5%.", "The moments on neptunium are the spins alone, without the orbital moment, which opposes the spin and is usually as large or larger. The real moments on neptunium, and their order, may be quite different, or they may vanish.", "Neptunium has no stable isotope, so this crystal is radioactive.", "Its gap is called direct or indirect in the zone of the magnetic cell, which is twice as large as the crystal's primitive cell and folds its bands. r²SCAN puts the filled 5f levels of neptunium too high and the empty ones too low, so the real gap may be much wider than r²SCAN's, as it was by 1.5 to 2 eV in our tests of three dioxides.", "With spin–orbit coupling a gap in r²SCAN+rVV10 is usually too narrow, so it needn't be nearer the real one than the gap without.", "r²SCAN+rVV10 can choose the wrong magnetic order, or give one to a crystal that really has none."], "caution": "Some of these results are doubtful; see the notes after them.", "values": {"formation_energy_eV_per_atom": -1.707, "energy_above_hull_meV_per_atom": 23, "cohesive_energy_eV_per_atom": 3.42, "band_gap_eV": 1.33, "gap_is_direct": true, "least_direct_gap_eV": 1.33, "density_g_per_cm3": 4.7, "volume_Å3_per_atom": 38.49, "magnetic_order": "antiferromagnetic", "kind_of_order_is_decided_in_this_method": false, "net_moment_μB_per_formula_unit": 0.0, "formation_energy_with_spin_orbit_eV_per_atom": -1.699, "band_gap_with_spin_orbit_eV": 1.19, "dimensions_of_bonding": 3, "is_polar": false, "nearest_neighbours_Å": {"Np–Br": 2.76, "Np–I": 3.0, "Rb–Br": 3.56}, "neighbours": {"Rb": "4 Br (2 at 3.56 and 2 at 3.58 Å) and 4 I (1 at 3.69, 2 at 3.93 and 1 at 4.14 Å)", "Np": "4 Br at 2.76 Å and 2 I at 3.00 Å [NpBr₄I₂ octahedron]", "I": "1 Np at 3.00 Å and 4 Rb (1 at 3.69, 2 at 3.93 and 1 at 4.14 Å)", "Br": "1 Np at 2.76 Å and 2 Rb at 3.56 and 3.58 Å"}, "lowest_mixture_of_other_formulas": [{"formula": "Rb2NpBr6", "space_group": "P4/mnc", "share_of_atoms": 0.667, "formation_energy_eV_per_atom": -1.873, "structure_is_by_analogy": true}, {"formula": "Rb2NpI6", "space_group": "P2_1/c", "share_of_atoms": 0.333, "formation_energy_eV_per_atom": -1.444, "structure_is_from": "Alexandria"}], "energy_above_that_mixture_meV_per_atom": 23}, "structure": {"cell": {"a": 13.772, "b": 7.681, "c": 7.815, "beta": 123.07}, "sites": [["Rb", "4i", 0.2439, 0, 0.7064], ["Np", "2a", 0, 0, 0], ["I", "4i", 0.2574, 0, 0.1905], ["Br", "8j", 0.0325, 0.2493, 0.2802]], "relaxed_in": "r²SCAN+rVV10", "before_relaxation": {"source": "a calculated one from the Alexandria database", "space_group": "I4/mmm", "cell": {"a": 8.013, "c": 11.846}, "sites": [["Rb", "4d", 0, 0.5, 0.25], ["Np", "2a", 0, 0, 0], ["I", "4e", 0, 0, 0.2555], ["Br", "8h", 0.2434, 0.2434, 0]]}}, "notes_on_the_results": {"notes": ["The crystal's relaxation began in space group I4/mmm with 9 atoms in the primitive cell, and didn't keep that symmetry.", "The formation energy is relative to bcc Rb, α-Np, solid I₂ and solid Br₂.", "The magnetic order is undecided, since the lowest states are too close to rank with confidence.", "The gap depends on the order: in r²SCAN+rVV10 and on the same k-points, another state, with a net moment of 3.0 μB per formula unit, has a gap that is 0.12 eV narrower."]}, "run_times": {"relaxation_and_ground_state": ["The learned potential PET-OMat, first guess at the structure, which DFT may not use (9 atoms): 6 s on 4 vCPUs (AMD EPYC).", "r²SCAN+rVV10 single point, 4 runs (9 atoms, spin-polarised): from 56 s (75 k-points, light settings) to 1.9 min (128 k-points) on 4 vCPUs (Intel Xeon), summing to 5.5 min.", "r²SCAN+rVV10 single point, 4 runs (18 atoms, 32 k-points, spin-polarised, light settings): 20 s to 1.8 min each on 16 vCPUs (Intel Xeon), summing to 3.4 min.", "r²SCAN+rVV10 relaxation, 5 runs (spin-polarised): from 43 s (9 atoms, 5×5×5 k-mesh, 2 steps) to 10 min (18 atoms, 15 k-points, 20 steps) on 16 vCPUs (Intel Xeon), summing to 22 min.", "r²SCAN+rVV10 single point with band energies, 3 runs (18 atoms, spin-polarised): from 2.0 min (15 k-points, bands at 9 k-points) to 2.8 min (64 k-points, bands at 62 k-points) on 16 vCPUs (Intel Xeon), summing to 7.0 min.", "r²SCAN+rVV10+SOC single point with band energies, 2 runs (18 atoms, 15 k-points): 8.7 min (bands at 9 k-points) and 53 min (with a search for the band edges over many further k-points) on 16 vCPUs (Intel Xeon).", "Together these used 25 vCPU-hours."]}}